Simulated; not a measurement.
{"formula": "Ga2Cr4O9", "space_group": "P-3c1", "property": "band gap", "method": {"name": "HSE06, without phonons or spin–orbit coupling", "program": "dft", "known_error": "In our tests on 44 magnetic insulators of 3d metals, HSE06 missed the measured gap, mostly an edge of absorption, by 0.7 eV on average, and was usually too wide."}, "notes": ["Excitations within a partly filled d shell can absorb light far below this gap.", "The remaining notes are on the crystal's structure and ground state.", "r²SCAN+U can choose the wrong magnetic order, or give one to a crystal that really has none."], "structure": {"cell": {"a": 4.985, "c": 13.543}, "sites": [["Ga", "4c", 0, 0, 0.1478], ["Cr", "4d", "1/3", "2/3", 0.0139], ["Cr", "4d", "1/3", "2/3", 0.3167], ["O", "6f", 0.3031, 0, 0.25], ["O", "12g", 0.0284, 0.3601, 0.9165]], "relaxed_in": "r²SCAN+U (U = 1 eV on Cr)", "starting_structure": "a calculated one from the Alexandria database"}, "values": {"band_gap_eV": 4.34, "gap_type": "direct", "valence_top_at": "K", "conduction_bottom_at": "K", "least_direct_gap_eV": 4.34, "sizes_of_the_largest_moments_within_atomic_spheres_μB": {"Cr": 2.46}}, "ground_state": {"method": "r²SCAN+U", "program": "dft", "energy_above_hull_meV_per_atom": 17, "band_gap_eV": 2.83, "magnetic_order": "antiferromagnetic"}, "run_times": {"this_property": ["HSE06 single point with band energies (30 atoms, 36 k-points, bands at 3 k-points, spin-polarised): 2.5 min on 16 vCPUs (AMD EPYC)."]}}